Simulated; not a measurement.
{"reaction": "[Ru(C₆H₅N₃)(H₂O)₅]³⁺ + C₆H₅N₃ ⇌ [Ru(C₆H₅N₃)₂(H₂O)₄]³⁺ + H₂O", "what": "Binding of C₆H₅N₃, to give Ru(III) with 2 × benzotriazole, at a net charge of +3", "ligand": {"name": "benzotriazole", "as_a_neutral_molecule": "C₆H₅N₃", "SMILES_without_its_movable_protons,_and_with_its_donors_numbered": "c12ccccc1[n-:1][n:2][n:3]2"}, "about": "An equilibrium in water at 25 °C and infinite dilution, of the sort that decides what wet etches, cleans and polishes dissolve and keep in solution. A complex here has one central atom, and is given in its lowest form found, with whatever number of bound waters that has. Ions and ligands are crossed to fill series, so many of these species would really precipitate, polymerise or react further, or form too slowly to be seen, and none of that is considered.", "series": ["Binding of C₆H₅N₃, to give M(III) with 2 × benzotriazole, at a net charge of +3", "Binding of L, with a charge of 0, to give Ru(III) with 2 × L, at a net charge of +3", "Binding of C₆H₅N₃, to give Ru(III) with n × benzotriazole, at a net charge of +3"], "method": {"solvent": "There are two models of the water, both inside a continuum. The fuller one gives each solute 12 explicit outer waters, beyond any that are bound to its centre. The other has no outer waters. The continuum has no hydrogen bonds, and hydrates small or highly charged ions too weakly, so without outer waters a reaction that neutralises charge is often too favourable by many powers of ten.", "structures": "The learned potential OrbMol-v2, with a cheap continuum and corrections from DFT, searched the number of bound waters, the donors, the protons' places, the shape and the conformation. The lowest forms were then relaxed in B3LYP-D4 by PySCF, in C-PCM water with SMD's radii, with def2-SVP on H to F, def2-TZVP on heavier atoms (less the main groups' f functions), and diffuse functions on N, chalcogens and halogens. They were ranked by their free energy in ωB97M-V, the main method, less 8 kJ/mol for each bound water, which is our estimate of its gain from outer waters. The lowest was given outer waters, as were any close second and any likely form with one or two more bound waters, which may last only among outer ones. The lowest of those was then taken, by that method and the potential's vibrations, or by DFT's own where those were in doubt. It's used in every method. The model with no outer waters uses the form from which that cluster was begun, which needn't be its own lowest. Except under its clusters, a species is described below as it is with no outer waters.", "outer_waters": "The learned potential searched about 250 arrangements of the outer waters on that form, and B3LYP-D4 relaxed the whole of the likeliest cluster in which the solute keeps its protons and ligands. Its vibrations are from one-sided differences of DFT's forces, less the potential's estimate of their anharmonic error. A solute X has the chemical potential of X(H₂O)₁₂, less that of (H₂O)₁₂ at a twelfth of the liquid's concentration. One minimum so stands for the liquid's many arrangements. Bound waters may come off as it relaxes, which leaves more than 12 outer ones, and those further ones are subtracted at water's own chemical potential. The solute's conformation isn't searched again among the waters, so it may keep an inner hydrogen bond that they would really open. A free ligand, or an ion with only water's ligands, usually has the mean of two or three independent searches. Any CCSD(T) value with outer waters is ωB97M-V's, plus what CCSD(T) changes in the reaction without them, in which each proton is for this counted as H₃O⁺ less H₂O. There is none if a species has another form among the waters.", "free_energies": "All methods share the terms for nuclear motion: a rigid rotor with B3LYP-D4's unscaled harmonic vibrations, from differences of its forces, with Grimme's free-rotor entropy for modes under about 100 cm⁻¹. Small imaginary wavenumbers, which waters' nearly free turns often give, count as real. The terms include the spin's multiplicity and the symmetry number, which for a complex and its clusters is that of its donors on the nearest ideal polyhedron, halved if it's chiral and its ligand isn't. A linear complex has the whole molecule's, if that is larger. Other forms, conformers and orbital degeneracy aren't counted. Solutes are at 1 mol/L, and water is the pure liquid.", "energies": "Final energies are single points by PySCF, in the def2-TZVPD basis with density fitting, in SMD's continuum of water at 25 °C, with SMD18's radii for Br and I and at least 2 Å for each metal. Elements past Kr have def2's scalar-relativistic core potentials, and there is no other relativity, no spin–orbit coupling and no counterpoise correction. The second continuum is C-PCM, with 1.2 times the van der Waals radii (1.32 Å for H, and at least 2.4 Å for metals) and no surface tensions. The values in a vacuum are on the same structures. There most ions with two or more negative charges don't bind their last electrons, which only the basis holds in. Open shells are unrestricted. Several fillings of the centre's open shell were tried where its levels lie close.", "water": "With outer waters, a water molecule's chemical potential is the step from (H₂O)₁₂ to (H₂O)₁₃, by the means of about 16 searches of each. Without them, it's that of one molecule in the continuum, at 55.34 mol/L.", "properties": "Charges, spins and Wiberg's bond orders are of ωB97M-V's orbitals in SMD, in intrinsic atomic orbitals that are built on the free atoms' Hartree–Fock orbitals. The frontier levels are that calculation's too, where the lowest empty one is often a diffuse state, and the dipole is about the centre of mass.", "tests": "Of 464 species that were searched again with twice the starts, 13 came out over 14 kJ/mol lower with outer waters, which is 2.5 powers of ten in a constant, and 13 as much higher. The largest fall was 25 kJ/mol. Of 925 searches of outer waters on ions that had several, 1 ended over 25 kJ/mol above their middle one, or the lower of two. Such a stray is left out, but wouldn't be noticed in a complex with a ligand, which nearly always has only one. In 189 reactions with no outer waters, ωB97M-V/def2-QZVPPD was 2.9 kJ/mol from the main method on average (4.2% of their free energies' mean size). In 189 reactions with no outer waters, ωB97M-V by Psi4 was 0.9 kJ/mol from the main method on average (1.3% of their free energies' mean size).", "runs": "The runs below include those on rival forms, whose warnings needn't apply to the forms that are used."}, "doubts": ["Some of these results are doubtful; see the notes after them."], "results": [{"model": "with 12 outer waters", "equation": "[Ru(C₆H₅N₃)(H₂O)₅]³⁺ + C₆H₅N₃ ⇌ [Ru(C₆H₅N₃)₂(H₂O)₄]³⁺ + H₂O", "known_error": "Against 553 binding constants that were measured, or follow from measured constants, ωB97M-V's values with 12 outer waters were 2.5 powers of ten off on average (50% of their mean size), with a mean error of +1.8. The other methods' average misses were: PBE0-D3(BJ) 3.3, r²SCAN-D4 2.9, CCSD(T) 2.5 (on 131). Between like-charged cases that differ only in the ion or the ligand, the 2741 changes were off by 67% of their measured mean size, and 92% of the 1754 of a power of ten or more had the right sign. Within one oxidation state, the 2708 changes were off by 67% of their measured mean size, and 92% of the 1736 of a power of ten or more had the right sign. The check of ωB97M-V, whose marks were 2 powers of ten, 50% and 85%, was missed. For the 270 with a ligand that we class, like this one, as binding by one donor, the mean error was +0.3, with a standard deviation of 1.9. Too few have this case's charges or this ion or this ligand to give an error for those.", "scatter": "Independent searches of one solute's outer waters scatter by about 6 kJ/mol, which here is a standard deviation of about 1.5 in the value.", "log₁₀ K of binding": {"ωB97M-V": 6.9, "PBE0-D3(BJ)": 7.6, "r²SCAN-D4": 8.4}, "agreement": "The 3 methods agree in sign, and span 1.5, or 22% of ωB97M-V's value. They share the structures and the model of the water, whose errors aren't in that spread."}, {"model": "with no outer waters", "equation": "[Ru(C₆H₅N₃)(H₂O)₅]³⁺ + C₆H₅N₃ ⇌ [Ru(C₆H₅N₃)₂(H₂O)₄]³⁺ + H₂O", "known_error": "Against 553 binding constants that were measured, or follow from measured constants, ωB97M-V's values with no outer waters were 9.3 powers of ten off on average (185% of their mean size), with a mean error of +9.3. The other methods' average misses were: PBE0-D3(BJ) 10.0, r²SCAN-D4 10.1, LC-ωPBE-D3(BJ) 10.4, CCSD(T) 9.1 (on 188). Between like-charged cases that differ only in the ion or the ligand, the 2741 changes were off by 121% of their measured mean size, and 93% of the 1754 of a power of ten or more had the right sign. Within one oxidation state, the 2708 changes were off by 120% of their measured mean size, and 93% of the 1736 of a power of ten or more had the right sign. The check of ωB97M-V, whose marks were 2 powers of ten, 50% and 85%, was missed. For the 270 with a ligand that we class, like this one, as binding by one donor, the mean error was +6.9, with a standard deviation of 5.1. Too few have this case's charges or this ion or this ligand to give an error for those.", "log₁₀ K of binding": {"ωB97M-V": 7.0, "PBE0-D3(BJ)": 8.1, "r²SCAN-D4": 8.6, "LC-ωPBE-D3(BJ)": 8.1}, "agreement": "The 4 methods agree in sign, and span 1.6, or 23% of ωB97M-V's value. They share the structures and the model of the water, whose errors aren't in that spread.", "in_another_continuum": {"ωB97M-V in C-PCM": 8.9}}], "free_energy's_parts_kJ_per_mol": {"ωB97M-V energy in a vacuum": -251.0, "ωB97M-V SMD solvation": 185.0, "B3LYP-D4 nuclear motion, with spin and symmetry": 26.1, "total with no outer waters": -39.8, "ωB97M-V change to the model with outer waters": 0.6, "total with 12 outer waters": -39.2}, "species": [{"species": "[Ru(C₆H₅N₃)(H₂O)₅]³⁺", "spin": "doublet", "spins_tried": ["doublet"], "ωB97M-V_⟨S²⟩": 0.754, "coordination_number": 6, "shape": "octahedral", "opposite_each_other": ["H₂O and H₂O", "H₂O and H₂O", "H₂O and ring N (like atom 1) of C₆H₅N₃"], "bonds_to_the_centre": [{"donor": "ring N (like atom 1) of C₆H₅N₃", "B3LYP-D4_lengths_Å": [2.01], "ωB97M-V_bond_orders": [0.52]}, {"donor": "H₂O", "B3LYP-D4_lengths_Å": [2.037, 2.04, 2.077, 2.079, 2.084], "ωB97M-V_bond_orders": [0.4, 0.4, 0.36, 0.36, 0.33]}], "ωB97M-V_charges_e": {"Ru": 1.4, "C₆H₅N₃": 0.38, "H₂O, on average": 0.24}, "ωB97M-V_spin_on_the_centre": 0.92, "the_ligands'_movable_protons_are_on": {"ring N (like atom 1)": 1}, "most_positive_proton": {"on": "O", "ωB97M-V_charge_e": 0.458, "B3LYP-D4_bond_length_Å": 0.975}, "ωB97M-V_levels_eV": {"highest filled": -9.519, "lowest empty": -2.104}, "ωB97M-V_dipole_D": 9.69, "ωB97M-V_SMD_solvation_energy_kJ_per_mol": -1725.8, "B3LYP-D4_zero_point_energy_kJ_per_mol": 628.0, "symmetry_number": 4, "searched": {"relaxations by the learned potential": 880, "constitutions ranked by DFT": 33, "forms that DFT began to relax": 17}, "its_clusters_with_outer_waters": [{"hydrogen_bonds_given_to_the_outer_waters": 11, "hydrogen_bonds_taken_from_them": 1, "ωB97M-V_charge_on_them_e": 0.84, "B3LYP-D4_bonds_to_the_centre_Å": {"ring N (like atom 1) of C₆H₅N₃": [2.013], "H₂O": [2.057, 2.058, 2.064, 2.069, 2.078]}, "ωB97M-V_chemical_potential_less_that_with_no_outer_waters_kJ_per_mol": -91.2}]}, {"species": "C₆H₅N₃", "spin": "singlet", "the_ligands'_movable_protons_are_on": {"ring N (like atom 1)": 1}, "most_positive_proton": {"on": "N", "ωB97M-V_charge_e": 0.377, "B3LYP-D4_bond_length_Å": 1.019}, "ωB97M-V_most_negative_donor's_charge_e": -0.27, "ωB97M-V_levels_eV": {"highest filled": -8.981, "lowest empty": 0.652}, "ωB97M-V_dipole_D": 5.94, "ωB97M-V_SMD_solvation_energy_kJ_per_mol": -43.2, "B3LYP-D4_zero_point_energy_kJ_per_mol": 279.1, "symmetry_number": 1, "searched": {"relaxations by the learned potential": 176, "constitutions ranked by DFT": 2, "forms that DFT began to relax": 2}, "its_clusters_with_outer_waters": [{"hydrogen_bonds_given_to_the_outer_waters": 1, "hydrogen_bonds_taken_from_them": 2, "ωB97M-V_charge_on_them_e": -0.08, "ωB97M-V_chemical_potential_less_that_with_no_outer_waters_kJ_per_mol": 19.0}, {"hydrogen_bonds_given_to_the_outer_waters": 1, "hydrogen_bonds_taken_from_them": 2, "ωB97M-V_charge_on_them_e": -0.08, "ωB97M-V_chemical_potential_less_that_with_no_outer_waters_kJ_per_mol": 19.6}, {"hydrogen_bonds_given_to_the_outer_waters": 1, "hydrogen_bonds_taken_from_them": 2, "ωB97M-V_charge_on_them_e": -0.07, "ωB97M-V_chemical_potential_less_that_with_no_outer_waters_kJ_per_mol": 11.4}]}, {"species": "[Ru(C₆H₅N₃)₂(H₂O)₄]³⁺", "spin": "doublet", "spins_tried": ["doublet"], "ωB97M-V_⟨S²⟩": 0.756, "coordination_number": 6, "shape": "octahedral", "opposite_each_other": ["H₂O and H₂O", "H₂O and ring N (like atom 1) of C₆H₅N₃", "H₂O and ring N (like atom 1) of C₆H₅N₃"], "bonds_to_the_centre": [{"donor": "ring N (like atom 1) of C₆H₅N₃", "B3LYP-D4_lengths_Å": [2.01, 2.012], "ωB97M-V_bond_orders": [0.52, 0.51]}, {"donor": "H₂O", "B3LYP-D4_lengths_Å": [2.077, 2.078, 2.088, 2.095], "ωB97M-V_bond_orders": [0.33, 0.36, 0.32, 0.34]}], "ωB97M-V_charges_e": {"Ru": 1.34, "C₆H₅N₃, on average": 0.38, "H₂O, on average": 0.23}, "ωB97M-V_spin_on_the_centre": 0.92, "the_ligands'_movable_protons_are_on": {"ring N (like atom 1)": 2}, "most_positive_proton": {"on": "O", "ωB97M-V_charge_e": 0.454, "B3LYP-D4_bond_length_Å": 0.973}, "ωB97M-V_levels_eV": {"highest filled": -9.474, "lowest empty": -2.354}, "ωB97M-V_dipole_D": 12.97, "ωB97M-V_SMD_solvation_energy_kJ_per_mol": -1553.2, "B3LYP-D4_zero_point_energy_kJ_per_mol": 849.2, "symmetry_number": 2, "searched": {"relaxations by the learned potential": 252, "constitutions ranked by DFT": 18, "forms that DFT began to relax": 9}, "B3LYP-D4_harmonic_wavenumbers_cm⁻¹": "21 41 55 70 86 123 144 154 157 166 173 175 182 202 203 211 226 226 231 270 283 305 329 331 345 392 407 438 441 450 452 468 473 483 510 558 561 580 581 613 654 655 675 685 710 724 728 767 776 777 778 793 796 802 803 826 839 889 894 917 917 995 998 1028 1032 1038 1039 1067 1070 1138 1141 1161 1168 1204 1206 1272 1276 1314 1317 1320 1326 1337 1352 1428 1430 1436 1439 1484 1488 1543 1544 1593 1598 1606 1637 1649 1652 1674 1675 3201 3201 3211 3211 3227 3228 3254 3266 3548 3550 3688 3693 3703 3706 3762 3762 3784 3784", "B3LYP-D4_atoms_Å": "Ru 0.000 0.000 0.000; C -2.141 1.830 -3.136; C -2.671 2.928 -3.830; C -2.342 4.175 -3.323; C -1.517 4.326 -2.176; C -0.991 3.239 -1.494; C -1.320 1.969 -1.998; N -1.018 0.684 -1.592; N -1.587 -0.188 -2.389; N -2.248 0.477 -3.303; H -3.304 2.797 -4.708; H -2.726 5.070 -3.816; H -1.292 5.334 -1.821; H -0.358 3.370 -0.619; C -2.510 2.595 2.176; C -3.751 3.152 2.518; C -4.851 2.613 1.869; C -4.724 1.563 0.920; C -3.496 1.012 0.587; C -2.374 1.551 1.240; N -1.020 1.288 1.162; N -0.357 2.082 1.966; N -1.227 2.854 2.571; H -3.835 3.959 3.247; H -5.846 3.005 2.090; H -5.626 1.179 0.439; H -3.410 0.206 -0.140; O 1.516 1.401 -0.243; O -1.374 -1.568 0.201; O 0.978 -0.750 1.672; O 1.100 -1.285 -1.224; H -2.757 -0.037 -4.027; H -0.896 3.543 3.252; H 1.437 2.204 0.303; H 2.399 1.036 -0.051; H -1.914 -1.550 1.012; H -2.007 -1.643 -0.538; H 1.246 -1.686 1.646; H 1.730 -0.241 2.024; H 0.704 -2.152 -1.422; H 2.024 -1.447 -0.962", "its_clusters_with_outer_waters": [{"hydrogen_bonds_given_to_the_outer_waters": 10, "hydrogen_bonds_taken_from_them": 1, "ωB97M-V_charge_on_them_e": 0.81, "B3LYP-D4_bonds_to_the_centre_Å": {"ring N (like atom 1) of C₆H₅N₃": [2.03, 2.03], "H₂O": [2.014, 2.03, 2.08, 2.14]}, "ωB97M-V_chemical_potential_less_that_with_no_outer_waters_kJ_per_mol": -83.0}], "the_first_cluster's_B3LYP-D4_atoms_Å": "Ru 0.000 0.000 0.000; C -2.001 1.657 -3.333; C -2.529 2.732 -4.066; C -2.203 3.998 -3.606; C -1.381 4.197 -2.463; C -0.856 3.136 -1.742; C -1.182 1.847 -2.200; N -0.886 0.584 -1.730; N -1.444 -0.316 -2.486; N -2.108 0.300 -3.443; H -3.160 2.572 -4.941; H -2.588 4.873 -4.135; H -1.158 5.218 -2.148; H -0.225 3.288 -0.869; C -2.616 2.750 1.858; C -3.864 3.372 2.018; C -4.891 2.885 1.225; C -4.690 1.814 0.312; C -3.458 1.198 0.158; C -2.407 1.692 0.951; N -1.071 1.360 1.061; N -0.493 2.121 1.954; N -1.392 2.951 2.432; H -4.009 4.190 2.725; H -5.885 3.330 1.303; H -5.536 1.467 -0.284; H -3.318 0.371 -0.534; O 1.492 1.352 -0.254; O -1.475 -1.339 0.298; O 0.914 -0.647 1.823; O 1.122 -1.377 -1.081; H -2.670 -0.301 -4.067; H -1.112 3.652 3.162; H 2.032 1.499 0.571; H 2.153 1.129 -0.986; H -1.557 -1.698 1.222; H -1.936 -1.905 -0.393; H 0.240 -1.115 2.382; H 1.634 -1.300 1.628; H 0.637 -2.120 -1.550; H 1.828 -1.794 -0.522; O -0.117 -3.374 -2.297; H -1.042 -3.344 -1.936; H 0.248 -4.234 -2.035; O -0.937 -4.476 3.701; H -0.028 -4.688 3.966; H -1.147 -5.125 3.009; O -3.272 -2.127 -4.107; H -4.039 -2.470 -4.590; H -2.479 -2.559 -4.517; O 2.897 1.365 2.014; H 2.250 0.754 2.417; H 2.974 2.122 2.616; O -0.716 4.806 4.341; H 0.002 5.402 4.077; H -0.418 4.419 5.180; O -2.642 -2.912 -1.460; H -3.234 -3.635 -1.139; H -2.995 -2.603 -2.326; O 2.907 -2.124 0.763; H 3.681 -1.513 0.672; H 3.256 -3.002 0.978; O -0.915 -3.220 -4.952; H -0.509 -3.279 -4.055; H -0.371 -2.578 -5.434; O 3.376 0.654 -1.920; H 3.967 0.363 -1.186; H 3.048 -0.171 -2.312; O -1.224 -1.921 2.859; H -1.813 -1.477 3.487; H -1.125 -2.856 3.178; O 4.648 -0.072 0.430; H 4.208 0.523 1.079; H 5.594 -0.057 0.641; O -4.277 -4.914 -0.563; H -3.827 -5.765 -0.441; H -4.678 -4.725 0.300"}], "notes_on_the_results": {"doubts": ["[Ru(C₆H₅N₃)(H₂O)₅]³⁺: In a cluster with outer waters: It has an imaginary wavenumber of 102i cm⁻¹, which was counted as real, so it may not be a minimum."]}, "run_times": ["a search by a learned potential (OrbMol-v2, with a cheap continuum), with single points by B3LYP-D4 in C-PCM water in PySCF, 2 runs (30 to 33 atoms): 683 to 745 s each on 16 vCPUs (AMD EPYC).", "relaxation of the likeliest forms by B3LYP-D4 in C-PCM water, in PySCF, 3 runs (30 atoms): 2,892 to 3,521 s each on 16 vCPUs (AMD EPYC).", "a search by a learned potential (OrbMol-v2, with a cheap continuum), with single points and forces by B3LYP-D4 in C-PCM water in PySCF, 3 runs (30 to 41 atoms): 926 to 3,748 s each on 16 vCPUs (AMD EPYC).", "a search by a learned potential (OrbMol-v2, with a cheap continuum), with single points by B3LYP-D4 in C-PCM water in PySCF, 2 runs (3 to 14 atoms): 18 to 173 s each on 8 vCPUs (AMD EPYC).", "relaxation of the likeliest forms by B3LYP-D4 in C-PCM water, in PySCF, 2 runs (3 to 14 atoms): 17 to 103 s each on 4 vCPUs (AMD EPYC).", "vibrations by B3LYP-D4 in C-PCM water, in PySCF, 2 runs (3 to 14 atoms): 5 to 401 s each on 4 vCPUs (AMD EPYC).", "def2-TZVPD single points in PySCF, in four functionals in SMD water, and in ωB97M-V also in C-PCM and a vacuum, 2 runs (3 to 14 atoms): 11 to 307 s each on 4 vCPUs (AMD EPYC).", "def2-TZVPD single points in PySCF, in four functionals in SMD water, and in ωB97M-V also in C-PCM and a vacuum, 6 runs (30 atoms): 1,214 to 1,593 s each on 8 vCPUs (AMD EPYC, Intel Xeon).", "vibrations by B3LYP-D4 in C-PCM water, in PySCF, 4 runs (30 to 41 atoms): 1,100 to 2,366 s each on 32 vCPUs (AMD EPYC, Intel Xeon).", "a search of outer waters by a learned potential (OrbMol-v2, with a cheap continuum), 5 runs (50 to 77 atoms): 897 to 3,465 s each on 32 vCPUs (AMD EPYC, Intel Xeon).", "relaxation with outer waters by B3LYP-D4 in C-PCM water, in PySCF, 2 runs (66 to 77 atoms): 2,561 to 4,299 s each on 32 vCPUs (AMD EPYC).", "vibrations with outer waters by B3LYP-D4 in C-PCM water, in PySCF, 23 runs (50 to 77 atoms): 1,050 to 5,574 s each on 32 vCPUs (AMD EPYC, Intel Xeon).", "def2-TZVPD single points in PySCF, in three functionals in SMD water (66 atoms): 2,490 s on 32 vCPUs (AMD EPYC).", "relaxation with outer waters by B3LYP-D4 in C-PCM water, in PySCF, 3 runs (50 atoms): 621 to 928 s each on 16 vCPUs (AMD EPYC).", "def2-TZVPD single points in PySCF, in three functionals in SMD water, 3 runs (50 atoms): 852 to 1,136 s each on 16 vCPUs (AMD EPYC, Intel Xeon).", "relaxation of the likeliest forms by B3LYP-D4 in C-PCM water, in PySCF (41 atoms): 5,059 s on 32 vCPUs (AMD EPYC).", "def2-TZVPD single points in PySCF, in four functionals in SMD water, and in ωB97M-V also in C-PCM and a vacuum, 4 runs (41 atoms): 1,988 to 2,944 s each on 16 vCPUs (AMD EPYC, Intel Xeon).", "def2-TZVPD single points in PySCF, in three functionals in SMD water (77 atoms): 2,760 s on 60 vCPUs (Intel Xeon)."]}